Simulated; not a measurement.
{"formula": "Ti4Nb4Mo3", "space_group": "C2/m", "property": "plasma frequency and Fermi velocity", "method": {"name": "r²SCAN", "program": "The DFT code and BoltzTraP2 26.3.1", "known_error": "In our tests on 28 metals, its plasma frequencies missed the measured ones by 13% in the median and were mostly too high, most of all in the magnets Fe and FeSn, at 1.7 and 2.6 times the measured."}, "notes": ["BoltzTraP2 interpolated the bands from 6401 irreducible k-points. The sums over the Fermi surface are at 300 K, without spin–orbit coupling. The plasma frequency is Drude's, unscreened. All electrons are taken to have one mean free path λ, which isn't calculated. Correlations that make electrons heavier are left out."], "values": {"plasma_frequency_eV": 3.91, "rms_fermi_velocity_1e5_m_per_s": 2.94, "resistivity_times_mean_free_path_1e-16_ohm_m2": 10.4, "lowest_plasma_frequency_eV": 3.1, "highest_plasma_frequency_eV": 4.75, "resistivity_times_mean_free_path_along_best_axis_1e-16_ohm_m2": 6.91, "resistivity_times_mean_free_path_along_worst_axis_1e-16_ohm_m2": 16.4}, "structure": {"cell": {"a": 28.674, "b": 4.542, "c": 2.856, "beta": 92.63}, "sites": [["Ti", "4i", 0.0902, 0, 0.7403], ["Ti", "4i", 0.2761, 0, 0.1924], ["Nb", "4i", 0.18, 0, 0.3881], ["Nb", "4i", 0.454, 0, 0.6738], ["Mo", "2a", 0, 0, 0], ["Mo", "4i", 0.3646, 0, 0.9145]], "relaxed_in": "r²SCAN", "starting_structure": "a calculated one from the Alexandria database"}, "ground_state": {"method": "r²SCAN", "program": "dft", "energy_above_hull_meV_per_atom": 39, "magnetic_order": "none"}, "notes_on_the_results": {"notes": ["The plasma frequency is 4.75 eV along c, 3.69 along b and 3.10 normal to the bc plane, with a root mean square of 3.91. On their own k-mesh, these sums have 1.14 states per eV and atom at the Fermi level.", "The resistivity times λ is 6.91 × 10⁻¹⁶ Ω m² along c, 11.9 along b and 16.4 normal to the bc plane, with a harmonic mean of 10.4."]}, "run_times": {"this_property": ["r²SCAN single point with band energies, 15 runs (11 atoms, 240 k-points): from 12 s (bands at 111 k-points) to 41 s (bands at 1,067 k-points) on 16 vCPUs (AMD EPYC), summing to 6.8 min.", "BoltzTraP2, band interpolation and Boltzmann transport, 4 runs (11 atoms, 12 bands): from 4 s (111 irreducible k-points) to 22 s (2,269 irreducible k-points) on 4 vCPUs (Intel Xeon), summing to 36 s.", "BoltzTraP2, band interpolation and Boltzmann transport (11 atoms, 12 bands, 6,401 irreducible k-points): 1.9 min on 32 vCPUs (AMD EPYC).", "Together these used 2.9 vCPU-hours."]}}